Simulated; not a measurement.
{"formula": "BiTaO4", "space_group": "Pnna", "property": "core-level shift in X-ray photoemission", "of": {"line": "O 1s", "reference": "IrO₂, in space group 136"}, "method": {"name": "r²SCAN without spin–orbit coupling, with a core electron taken out of one atom in a supercell of 96 atoms, and the valence electrons relaxed (ΔSCF). Our own script subtracts the reference crystal's result", "program": "VASP 6.6.1, with our DFT code and pydefect 0.10.1 for a charged supercell's images", "known_error": "In our tests on 16 lines of oxides with a gap, 11 shifts were 0.4 to 1.5 eV above the measured ones, by 1.1 on average, and the others, which were Ti's and those of the narrow-gap Bi₂O₂Se, were up to 0.8 below them."}, "notes": ["The hole leaves the supercell charged. The screening part includes a correction of +0.35 eV for its periodic images, with the electrons' permittivity of 5.2 to 5.5 that our DFT code gives in r²SCAN.", "Counted from the valence band's top, as the known error's measurements of such crystals are too, a shift tells as much of that top as of the atom's charge. Counted from the Fermi level, as most spectra are, the line would lie higher by up to that top's real distance from the conduction band. The top is r²SCAN's, whose error differs between kinds of state, so a small shift between two crystals with unlike tops may be the functional's.", "The sites of O are numbered as the structure lists them, and a value without a site is the mean over its atoms.", "A positive shift is a higher binding energy than the reference's. The initial-state part is from the level's depth in the ground state, and the screening part is positive where the hole is screened less well than in the reference. Satellites, vibrations and surfaces are left out.", "The level's depth is from the crystal's own cell, and the screening part from two runs of the supercell with the same settings, with the hole and without. There the hole's atom is a species of its own, and the others may have softer PAW files.", "The reference was calculated at its measured structure.", "The remaining notes are on the crystal's structure and ground state.", "With spin–orbit coupling a gap in r²SCAN is usually too narrow, so it needn't be nearer the real one than the gap without."], "structure": {"cell": {"a": 5.66, "b": 11.801, "c": 4.985}, "sites": [["Bi", "4c", 0.25, 0, 0.2209], ["Ta", "4d", 0.6361, 0.25, 0.25], ["O", "8e", 0.0849, 0.0977, 0.9123], ["O", "8e", 0.1435, 0.6959, 0.0058]], "relaxed_in": "r²SCAN", "starting_structure": "a measured one from the Crystallography Open Database"}, "values": {"binding_energy_from_the_valence_band_top_eV": 528.02, "binding_energy_shift_eV": -1.98, "initial_state_part_eV": -3.2, "screening_part_eV": 1.22, "binding_energy_from_the_valence_band_top_by_site_eV": {"O1": 528.2, "O2": 527.84}, "binding_energy_shift_by_site_eV": {"O1": -1.8, "O2": -2.16}, "initial_state_part_by_site_eV": {"O1": -2.97, "O2": -3.43}, "screening_part_by_site_eV": {"O1": 1.18, "O2": 1.27}, "counted_from": "the valence band's top", "reference_counted_from": "the Fermi level"}, "ground_state": {"method": "r²SCAN", "program": "our DFT code", "energy_above_hull_meV_per_atom": 0, "magnetic_order": "none"}, "notes_on_the_results": {"notes": ["The remaining notes are on the crystal's structure and ground state.", "Without spin–orbit coupling, a wide gap in r²SCAN of an oxide of Bi is typically within about 10% of the measured edge of absorption."]}, "run_times": {"this_property": ["Our DFT code, r²SCAN DFPT permittivity and Born charges with their ground state (24 atoms, 24 k-points, 24-point k-mesh for the density and further k-points of its own for the field's response): 31 s on 16 vCPUs (AMD EPYC).", "pydefect, image-charge correction: 1 s on 4 vCPUs (Intel Xeon).", "Its runs, timed or not, include those on its reference."]}}